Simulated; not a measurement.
{"formula": "C20H20CoN2O8", "space_group": "P-1", "property": "Bader charges", "method": {"name": "r²SCAN+rVV10, with Bader's analysis of the density", "program": "our DFT code", "known_error": "In our tests on over 100 crystals, our DFT code's and VASP's mean charges of an element differed by 0.01 e in the median, and by about 0.3 e at most, in perchlorates, where our DFT code's match a calculation with all the electrons."}, "notes": ["Sites are numbered by element in the order of the structure's list, and are given only where an element's atoms differ by 0.05 e or more.", "A Bader charge is not an oxidation state: in a salt it's usually smaller, and in an alloy it also counts how the atoms share the space.", "Our own script averages the atoms' charges, and gives any maximum of the density on a bond between two like atoms of a non-metal or metalloid to those atoms.", "The remaining notes are on the crystal's structure and ground state.", "Without a U, the gap in r²SCAN+rVV10 of a compound with moments on an open d shell can be several times too narrow.", "r²SCAN+rVV10 can choose the wrong magnetic order, or give one to a crystal that really has none."], "values": {"mean_charges_e": {"N": -1.32, "H": 0.19, "Co": 1.43, "C": 0.36, "O": -1.24}, "charges_of_unlike_sites_e": {"H1": 0.06, "H2": 0.07, "H3": 0.05, "H4": 0.65, "H5": 0.13, "H6": 0.07, "H7": 0.11, "H8": 0.07, "H9": 0.09, "H10": 0.62, "C1": -0.02, "C2": 1.74, "C3": 0.54, "C4": -0.02, "C5": 0.53, "C6": -0.04, "C7": -0.04, "C8": -0.02, "C9": 0.47, "C10": 0.49, "O1": -1.26, "O2": -1.28, "O3": -1.26, "O4": -1.16}, "mean_basin_volumes_Å3": {"N": 13.1, "H": 5.0, "Co": 9.2, "C": 9.3, "O": 15.1}}, "structure": {"cell": {"a": 5.604, "b": 7.963, "c": 10.545, "alpha": 105.79, "beta": 96.35, "gamma": 98.38}, "sites": [["N", "2i", 0.0036, 0.1942, 0.1842], ["H", "2i", 0.1299, 0.7733, 0.3893], ["H", "2i", 0.1309, 0.9891, 0.6071], ["H", "2i", 0.2375, 0.5589, 0.2482], ["H", "2i", 0.2563, 0.2398, 0.945], ["H", "2i", 0.3188, 0.7344, 0.8786], ["H", "2i", 0.3305, 0.5173, 0.6673], ["H", "2i", 0.3267, 0.1441, 0.2674], ["H", "2i", 0.3406, 0.3512, 0.4884], ["H", "2i", 0.3846, 0.5436, 0.1064], ["H", "2i", 0.4511, 0.111, 0.9289], ["Co", "1a", 0, 0, 0], ["C", "2i", 0.0019, 0.4372, 0.4343], ["C", "2i", 0.1274, 0.7184, 0.1249], ["C", "2i", 0.1752, 0.7115, 0.795], ["C", "2i", 0.1818, 0.5903, 0.6739], ["C", "2i", 0.184, 0.2218, 0.2866], ["C", "2i", 0.1898, 0.3397, 0.4111], ["C", "2i", 0.2935, 0.8706, 0.4371], ["C", "2i", 0.2925, 0.9925, 0.5595], ["C", "2i", 0.3204, 0.6351, 0.1873], ["C", "2i", 0.5035, 0.8773, 0.3773], ["O", "2i", 0.0886, 0.36, 0.8964], ["O", "2i", 0.2055, 0.8607, 0.0975], ["O", "2i", 0.3257, 0.1493, 0.9815], ["O", "2i", 0.4698, 0.2399, 0.7394]], "relaxed_in": "r²SCAN+rVV10", "starting_structure": "a measured one from the Crystallography Open Database"}, "ground_state": {"method": "r²SCAN+rVV10", "program": "our DFT code", "energy_above_hull_meV_per_atom": 193, "magnetic_order": "antiferromagnetic"}, "notes_on_the_results": {"notes": ["The remaining notes are on the crystal's structure and ground state.", "Its volume ends 6% smaller than in the measured structure from which it began. The calculation leaves out thermal and zero-point expansion."]}, "run_times": {"this_property": ["Our DFT code, r²SCAN+rVV10 single point with Bader charges (102 atoms, 48 k-points, spin-polarised): 6.1 min on 16 vCPUs (AMD EPYC)."]}}